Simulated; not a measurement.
{"property": "binding energies and charge levels of a defect pair", "host": "zinc-blende CdTe", "formula": "CdTe", "space_group": "F-43m", "defect": "Cl on a site of Te next to Ga on a site of Cd", "symbol": "Cl_Te–Ga_Cd", "method": "The defects' values and the gaps are calculated by DFT, and not measured. The main ones are the hybrid HSE06's, with r²SCAN's beside them where those were obtained. The program is the DFT code, a plane-wave PAW code, at 420 eV, with one mean-value k-point in each supercell. In every functional the cell is held at r²SCAN's lattice, and the host's sites and the distances between them are r²SCAN's. At each charge r²SCAN relaxed many starts in the small cell (sites, bonds made or broken, spins and random moves), and the best of those in the main cell. HSE06 then relaxed the best few at the charges that might be stable, with further starts where a carrier might settle on one atom. Charged cells have Kumagai and Oba's correction (Phys. Rev. B 89, 195205), by our own code, with the static permittivity. Band edges are the perfect crystal's in the same functional, a hybrid's from a coarse mesh plus r²SCAN's change to a fine one, and they aren't shifted to the measured gap. As a check of the size, r²SCAN's lowest structures were relaxed again in the large cell. There is no spin–orbit coupling, dispersion term or vibrational energy. Each run's spin is collinear and fixed. Open shells with no net spin were tried only on dangling bonds in a covalent crystal, or where some moments had turned over by themselves. Holes on separate anions were mostly tried only with parallel spins, so their net spin is undecided.", "known_error": "Against 60 measured levels of pairs, most of them in Si and none a deep one in an oxide, this method's HSE06 missed by 0.09 eV on average and by at most 0.42, so close levels or spins may be in the wrong order, and 14 of the 60 came out metastable or at or beyond a band's edge. Against 18 measured binding energies HSE06 missed by 0.21 eV on average and by at most 0.74, nearly always binding too strongly. Other functionals' values weren't checked against measurements. Levels in wide-gap oxides and nitrides are probably less sure, since they move with the share of exact exchange. The large cell moved about 95% of r²SCAN's levels and bindings by 0.09 eV or less, though it tends to move a layered host's further. Searching 61 defects again, with three times the random moves, found a lower state in HSE06 for 5 of them, by 0.2 to 0.5 eV, and at 7 of 183 stable charges.", "definitions": "The two parts are nearest neighbours of their kinds of site, and an interstitial lies beside its partner or on an atom beside it. A binding energy is the separate parts' energy less the pair's, so it's positive where they attract. At a fixed charge the parts share it in the cheapest way that their counted states allow, which may leave a hole (h⁺) or an electron (e⁻) to the crystal. At a given Fermi level each has its own stable charge, and electrons come and go at that level. A neutral defect is the lowest of its neutral state and its charged ones with their carriers given to the crystal, at the band's edge or self-trapped. Each charge has the lowest sites, shape and spin that were found for it, so a level may join states on unlike sites. Levels are thermodynamic. Stable charges, structures and unlabelled values are HSE06's. A level at or just beyond an edge is of a localised state, and may lie inside the real gap, above all where HSE06's is too narrow. Another functional's values are for the same charges, from its own valence band, and may lie outside its own gap. They're left out where no such state was obtained in it, or its lowest isn't counted. A state isn't counted if a carrier has over 30% of its weight spread on the far half of the atoms, so shallow, hydrogen-like levels are missing, and such a donor or acceptor shows as charged across the gap. Nor is one in which the host breaks down at an extreme charge, by joining its anions with more holes than the parts bring or by further atoms leaving their sites, though most that have a milder charge's shape do count, as do most pairs with v_O at +2. Such states weren't searched in full. A state's energy is its cell's less the perfect cell's, with its electrons exchanged at the valence band's top and no reservoir for its atoms. Its nearest atoms are in Å from its middle. An atom's moment is the spin in its share of the cell, which can be a neighbour's dangling bond's. A small v is a vacancy.", "notes_with_values_in_HSE06_unless_they_name_another_method": [], "band_gap_eV": {"HSE06": 1.51, "r2SCAN": 1.17}, "binding_energies": {"at_fixed_charge": [{"reaction": "Cl_Te(+1) + Ga_Cd(+1) → Cl_Te–Ga_Cd(+2)", "binding_eV": {"HSE06": -0.37, "r2SCAN": -0.46, "r2SCAN_in_the_large_cell": -0.47}}, {"reaction": "Cl_Te(+1) + Ga_Cd(+1) + 2 e⁻ → Cl_Te–Ga_Cd(0)", "binding_eV": {"HSE06": 0.69}}], "by_fermi_level_in_HSE06": [{"fermi_level": "the valence band's top", "reaction": "Cl_Te(+1) + Ga_Cd(+1) → Cl_Te–Ga_Cd(+2)", "binding_eV": {"HSE06": -0.37}}, {"fermi_level": "mid-gap", "reaction": "Cl_Te(+1) + Ga_Cd(+1) → Cl_Te–Ga_Cd(+2)", "binding_eV": {"HSE06": -0.37}}, {"fermi_level": "the conduction band's bottom", "reaction": "Cl_Te(+1) + Ga_Cd(+1) + 2 e⁻ → Cl_Te–Ga_Cd(0)", "binding_eV": {"HSE06": 0.69}}], "between_neutral_defects_in_HSE06": {"binding_eV": {"HSE06": 0.69}, "with_their_carriers_in_the_crystal": ["Cl_Te(+1)", "Ga_Cd(+1)"]}, "further_apart_in_r2SCAN": {"charge": 2, "about": "Some pairings beyond nearest neighbours, on the nearest pair's kinds of site, each relaxed once at its spin, with no search. A negative energy means that it's bound more strongly.", "pairings": [{"sites_apart_Å": 5.44, "energy_above_the_nearest_pair_eV": {"r2SCAN": -0.26}}]}}, "stable_charges_in_HSE06": [2, 0], "charge_transition_levels": [{"transition": "(+2/0)", "above_valence_band_eV": {"HSE06": 0.99, "r2SCAN": 0.68, "r2SCAN_in_the_large_cell": 0.67}, "below_conduction_band_in_HSE06_eV": 0.53}], "levels_of_metastable_charges_between": [{"transition": "(+2/+1)", "above_valence_band_eV": {"HSE06": 1.14, "r2SCAN": 0.73}, "below_conduction_band_in_HSE06_eV": 0.38}, {"transition": "(+1/0)", "above_valence_band_eV": {"HSE06": 0.83, "r2SCAN": 0.62}, "below_conduction_band_in_HSE06_eV": 0.68}], "parts_alone": {"Cl_Te": {"stable_charges_in_HSE06": [1], "charge_transition_levels": []}, "Ga_Cd": {"stable_charges_in_HSE06": [1], "charge_transition_levels": []}}, "states": [{"method": "HSE06", "charge": 2, "stable_for_fermi_levels_eV": [0.0, 0.99], "net_spin_μB": 0, "structure": "One Ga lies on a 4-fold site of Cd, with 1 Cl at 2.26 Å and 3 Te at 2.65 Å. One Cl lies 0.70 Å from a 4-fold site of Te, with 1 Ga at 2.26 Å, 3 Cd at 3.63 to 3.64 Å and 3 Te at 3.97 Å. Those two atoms are 2.26 Å apart.", "energy_eV": {"HSE06": 10377.586}, "of_which_Kumagai_Oba_correction_eV": 0.268, "nearest_atoms": ["Ga -0.65 0.65 0.65", "Cl 0.65 -0.65 -0.65", "Te 0.95 2.15 2.15", "Te -2.15 2.15 -0.95", "Te -2.15 -0.95 2.15", "Cd 2.98 -2.98 0.88", "Cd -0.88 -2.98 -2.98", "Cd 2.98 0.88 -2.98"], "next_state_found": {"method": "HSE06", "higher_by_eV": {"HSE06": 0.26}, "net_spin_μB": 0, "structure": "One Cl lies 0.30 Å from a 4-fold site of Te, with 3 Cd at 2.78 to 2.79 Å. One Ga lies 0.71 Å from a 4-fold site of Cd, with 3 Te at 2.58 Å. Those two atoms are 3.86 Å apart."}}, {"method": "HSE06", "charge": 1, "stable_for_fermi_levels_eV": null, "net_spin_μB": 1, "structure": "One Cl lies 0.52 Å from a 4-fold site of Te, with 3 Cd at 2.77 Å and 1 Ga at 3.41 Å. One Ga lies on a 4-fold site of Cd, with 3 Te at 2.75 Å and 1 Cl at 3.41 Å. Those two atoms are 3.41 Å apart. Its largest moments, in μB, are 0.41 on Ga, 0.13 on Te, 0.13 on Te and 0.13 on Te.", "energy_eV": {"HSE06": 10378.723}, "of_which_Kumagai_Oba_correction_eV": 0.045}, {"method": "HSE06", "charge": 0, "stable_for_fermi_levels_eV": [0.99, 1.51], "net_spin_μB": 0, "structure": "One Ga lies 0.53 Å from a 4-fold site of Cd, with 3 Te at 2.97 to 2.98 Å and 1 Cl at 3.26 Å. One Cl lies 0.95 Å from a 4-fold site of Te, with 3 Cd at 2.75 to 2.76 Å and 1 Ga at 3.26 Å. Those two atoms are 3.26 Å apart.", "energy_eV": {"HSE06": 10379.557}, "of_which_Kumagai_Oba_correction_eV": 0, "nearest_atoms": ["Ga -0.94 -0.94 -0.94", "Cl 0.94 0.94 0.94", "Cd 2.15 -1.22 2.15", "Cd -1.22 2.15 2.15", "Cd 2.15 2.15 -1.22", "Te -2.86 0.26 -2.86", "Te 0.26 -2.86 -2.87", "Te -2.87 -2.86 0.26"], "next_state_found": {"method": "HSE06", "higher_by_eV": {"HSE06": 0.3}, "net_spin_μB": 0, "structure": "One Cd lies between the sites, with 1 Cl at 2.71 Å, 1 Ga at 2.78 Å and 2 Te at 2.87 Å. One Cl lies 0.99 Å from a 4-fold site of Te, with 3 Cd at 2.69 to 2.71 Å. One Ga lies 0.68 Å from a 4-fold site of Cd, with 3 Te at 2.77 to 2.99 Å and 1 Cd at 2.78 Å. A 4-fold site of Cd is empty, 1.26 Å from the Cd, 3.07 Å from the Cl and 4.04 Å from the Ga."}}], "search": {"charges_tried": [-2, -1, 0, 1, 2, 3, 4], "r2SCAN_relaxations_in_the_small_cell": 333, "r2SCAN_relaxations_in_the_main_cell": 37, "HSE06_relaxations": 10}, "host_crystal": {"lattice": "relaxed in r²SCAN", "primitive_cell_Å": ["3.2787 -3.2787 0.0000", "-3.2787 0.0000 -3.2787", "3.2787 3.2787 0.0000"], "atoms_Å": ["Cd 0.0000 0.0000 0.0000", "Te 1.6394 -1.6394 -1.6393"], "static_permittivity_in_r2SCAN_xx_yy_zz": [10.7, 10.7, 10.7], "supercells": {"small": {"atoms": 64, "nearest_image_Å": 13.1}, "main": {"atoms": 216, "nearest_image_Å": 19.7, "matrix": [[-3, -6, -3], [-3, 0, 3], [-3, 0, -3]], "k_point": [0.23, -0.23, -0.25]}, "large": {"atoms": 304, "nearest_image_Å": 24.1}}}, "run_times": ["search of many r²SCAN relaxations, four at a time, in the small cell, 11 runs (64 atoms): 2,619 to 7,733 s each on 16 vCPUs (AMD EPYC, Intel Xeon).", "r²SCAN relaxation, in the main cell, 39 runs: 7 to 59 s each on one H100.", "HSE06 band edges, in the primitive cell (2 atoms): 16 s on 32 vCPUs (AMD EPYC).", "r²SCAN band edges, in the primitive cell, 2 runs (2 atoms): 8 to 29 s each on 32 vCPUs (AMD EPYC).", "HSE06 relaxation, in the main cell, 11 runs: 29 to 87 s each on one H100.", "r²SCAN relaxation, in the large cell, 3 runs: 12 to 19 s each on one H100."]}